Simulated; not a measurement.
{"formula": "Li3Ni2Co2O8", "space_group": "P-1", "property": "magnetic ground state among collinear orders", "method": {"name": "r²SCAN+U (U = 2.4 eV on Ni and 2.3 eV on Co)", "program": "dft", "known_error": "On oxides and halides with a U in our tests, it told rightly whether a magnet has a net moment or is an antiferromagnet in 158 of 184, missed measured ordered moments by 0.3 μB on average, and gave an order to 10 of 11 that really have none. Its competing phases and elements may have used any of our builds. Put on one zero, their energies agreed within 0.13 meV per atom in nine of ten, but about one magnetic run in fifty ended in another state."}, "notes": ["The moments are spins alone, and a site's is that within a sphere whose radius is about 0.4 of its atom's shortest bond.", "A label such as Ni1 counts that element's sites, in the structure's order.", "In our tests on oxides, the gap in r²SCAN with a U missed measured ones by 0.5 eV on average, and was about as often too wide as too narrow."], "caution": "Some of these results are doubtful; see the notes after them.", "structure": {"cell": {"a": 5.616, "b": 5.762, "c": 5.728, "alpha": 60.01, "beta": 60.45, "gamma": 61.28}, "sites": [["Li", "1a", 0, 0, 0], ["Li", "1e", 0.5, 0.5, 0], ["Li", "1f", 0.5, 0, 0.5], ["Ni", "1b", 0, 0, 0.5], ["Ni", "1c", 0, 0.5, 0], ["Co", "1g", 0, 0.5, 0.5], ["Co", "1h", 0.5, 0.5, 0.5], ["O", "2i", 0.2063, 0.2916, 0.2605], ["O", "2i", 0.2493, 0.714, 0.2872], ["O", "2i", 0.2493, 0.2693, 0.7204], ["O", "2i", 0.259, 0.7154, 0.74]], "relaxed_in": "r²SCAN+U (U = 2.4 eV on Ni and 2.3 eV on Co)", "starting_structure": "a calculated one from the Materials Project"}, "values": {"magnetic_order": "ferrimagnetic", "kind_of_order_is_decided_in_this_method": true, "net_moment_μB_per_formula_unit": 1.0, "magnetisation_T": 0.088, "site_moments_μB": {"Ni1": 1.62, "Ni2": 1.0, "Co1": -0.94, "Co2": -0.92, "O1": -0.05, "O3": 0.18}, "list_of_orders": [{"order": "the ground state's order (spins opposed in none of the Co1–Co2 pairs at 2.81 Å, all of the Co2–Ni2 pairs at 2.86 Å and all of the Co1–Ni1 pairs at 2.88 Å)", "energy_meV_per_magnetic_atom": -38}, {"order": "spins opposed in none of the Co1–Co2 pairs at 2.81 Å, half of the Co2–Ni2 pairs at 2.86 Å and all of the Co1–Ni1 pairs at 2.88 Å", "energy_meV_per_magnetic_atom": -33}, {"order": "spins opposed in none of the Co1–Co2 pairs at 2.81 Å, none of the Co2–Ni2 pairs at 2.86 Å and all of the Co1–Ni1 pairs at 2.88 Å", "energy_meV_per_magnetic_atom": -31}, {"order": "spins opposed in all of the Co1–Co2 pairs at 2.81 Å, all of the Co2–Ni2 pairs at 2.86 Å and none of the Co1–Ni1 pairs at 2.88 Å", "energy_meV_per_magnetic_atom": -19.3}, {"order": "parallel spins", "energy_meV_per_magnetic_atom": 0}]}, "ground_state": {"method": "r²SCAN+U", "program": "dft", "energy_above_hull_meV_per_atom": 63}, "notes_on_the_results": {"notes": ["By their coarse meshes of k-points, the list's energies can be several meV off.", "Another structure of this formula, one from the Materials Project in space group P-1 too, with much the same sites but 4% smaller in volume, lies 18 meV per atom below the crystal.", "Spins are parallel out to 2.81 Å, and opposed in all of the Co2–Ni2 pairs at 2.86 Å and in all of the Co1–Ni2 pairs at 2.86 Å.", "This is the lowest state found from 40 collinear starts. The list's distances and energies, per Ni or Co atom, are from rougher runs with fewer k-points, on the structure relaxed from parallel spins. With the two compared states relaxed and with the full k-points, this state lies 41 meV per Ni or Co atom below parallel spins. The list leaves out further states, from −28 up.", "The electrons with a U may settle in several states, and this is the lowest that a search found in this cell. A run that starts from free atoms' orbitals, with high parallel spins, ends instead in a metal with moments of 2.5 μB. That lies 57 meV per atom above the lowest state that a search of the orbitals finds, with both on a starting guess that a learned potential had relaxed and DFT hadn't."]}}